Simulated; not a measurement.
{"formula": "As4Te3", "space_group": "R-3m", "property": "optical response and colour of a metal", "method": {"name": "r²SCAN+rVV10", "program": "dft", "known_error": "In our tests on 21 metals, its reflectance near 633 nm missed the measured one by 4 percentage points in the median, but by 19 to 28 in copper, TiN and AuAl₂, and in an earlier test by 38 in VN."}, "notes": ["The spectrum is that of independent particles, without local fields or spin–orbit coupling. The free electrons' damping isn't calculated, but taken as 0.1 eV. The transitions between bands are smeared by 0.1 eV, and their lifetimes, which would smooth peaks and dips, are left out.", "A reflectance is a flat surface's at normal incidence, and the colour is that of its mirror reflection in daylight. They and ε are means over polarisations. The film is free-standing and has that mean ε, and the sunlight is AM1.5G. The sphere is far smaller than the wavelength, and a value for a range is a mean over photon energy.", "Local fields would change ε most for light polarised perpendicular to its layers.", "The lowest plasmon is taken as the first energy at which ε₁ rises through zero with an ε₂ under 2, or under 5 if that zero is sharp. The strongest peak of energy loss can lie far higher. Over 8 eV ε₁ often grazes zero, so the plasmon can be many eV wide, and another zero could have counted. Its energy hasn't been tested against measurement."], "caution": "The crystal's structure or ground state is in some doubt; see the notes after the results.", "structure": {"cell": {"a": 3.988, "c": 39.202}, "sites": [["As", "6c", 0, 0, 0.151], ["As", "6c", 0, 0, 0.2855], ["Te", "3a", 0, 0, 0], ["Te", "6c", 0, 0, 0.4223]], "relaxed_in": "r²SCAN+rVV10", "starting_structure": "a calculated one from the Alexandria database"}, "values": {"unscreened_plasma_energy_of_free_electrons_eV": 1.58, "least_unscreened_plasma_energy_over_polarisations_eV": 0.95, "polarisation_of_plasmon_and_onset": "across c", "lowest_plasmon_eV": 18.22, "interband_onset_eV": null, "reflectance_percent": {"450 nm": 81, "550 nm": 80, "633 nm": 76, "650 nm": 76}, "permittivity_at_633_nm": {"ε1": -22, "ε2": 60}, "interband_ε2": {"0.5 eV": 52, "0.75 eV": 66, "1 eV": 75, "1.25 eV": 87, "1.5 eV": 77, "2 eV": 57, "3 eV": 11, "5 eV": 3.4}, "plasmonic_quality_−ε1/ε2_at_633_nm": 0.37, "colour_CIELAB": {"L*": 91, "a*": -1, "b*": -1, "C*": 2}, "sunlight_absorbed_by_an_opaque_piece_percent": 26, "daylight_through_a_10_nm_film_percent": 7, "width_of_hyperbolic_range_eV": 0.0, "absorption_of_a_small_sphere_in_water_um2_per_um3": {"400 to 700 nm": 5.9, "700 to 1350 nm": 1.6}, "mean_interband_ε2_from_800_to_2500_nm": 73}, "ground_state": {"method": "r²SCAN+rVV10", "program": "dft", "energy_above_hull_meV_per_atom": 51, "magnetic_order": "none"}, "notes_on_the_results": {"notes": ["The free electrons' plasma energy is 1.58 eV (1.8 across c and 1.0 along c). The plasmon is given for light polarised across c, where the crystal conducts best. With the transitions between bands, the lowest plasmon lies at 18.22 eV, where that polarisation's ε₁ rises through zero and ε₂, with the free electrons' part, is 0.23.", "Up to 8 eV, the mean ε₂ of the transitions between bands has a local peak of 87 at 1.2 eV. For light polarised across c, the ε₂ of the transitions between bands is already over 1 at 0.3 eV, the lowest energy that is looked at, so no onset is given. A clear window, in which it stays under 1 just above the plasmon, is looked for only where the plasmon lies under 5 eV.", "At 633 nm, depending on the polarisation, it reflects 77% across c and 74% along c, a contrast of 3 points.", "The absorption of a small sphere of it in water has no strong, clear peak between 0.5 and 5 eV, but rises to 150 μm² per μm³ by 5 eV. The sphere's plasmon needs ε₁ near −3.5 and a small ε₂.", "From 1.41 eV to 1.90 eV, ε₁ is negative for one polarisation and positive for another, and that is the widest of several such stretches. But to count as hyperbolic it has to be larger in size than ε₂ in both, and no such range is 0.05 eV wide. Within that stretch it comes nearest at 1.66 eV, where ε is −21 + 70i across c and 22 + 73i along c.", "The remaining notes are on the crystal's structure and ground state.", "Another structure of this formula, one built by analogy with a form of Sb₄Te₃, in space group R-3m too but with its atoms arranged differently, lies 8 meV per atom below the crystal."]}, "run_times": {"this_property": ["r²SCAN+rVV10 single point with independent-particle optics (7 atoms, 432 k-points, 105 bands, k·p interpolation between the k-points): 67 s on 4 vCPUs (Intel Xeon)."]}}